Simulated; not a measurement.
{"formula": "C12H6N4O2Zn", "space_group": "Pc", "property": "Raman spectrum", "method": {"name": "harmonic modes at Γ, from force constants by displacements in r²SCAN+rVV10, and Born charges and Raman tensors by perturbation theory in r²SCAN, with Placzek's formula for a powder's areas at 532 nm and 300 K, off resonance", "program": "The DFT code, with our own scripts for the modes, their symmetries and their areas", "known_error": "In our tests on 40 insulators, half of 110 measured Raman lines were met within 1.4%, and nine in ten within 7%; the line of largest area was the one that is measured strongest in 8 of 10 crystals (whose spectra we took from memory), and no efficiency was set against a measured one."}, "notes": ["Strongest means of largest area. Widths aren't calculated, and a narrow line may stand taller.", "Only a few kinds of bond are examined in naming a mode's motion, so it may also stretch others.", "Polar modes are given at their transverse frequencies, with only the Raman area that is scattered within about 15 cm⁻¹ of those. Their longitudinal and oblique waves scatter at other frequencies, and are left out of the lines, the total and the shares.", "Stability away from Γ wasn't calculated.", "The remaining notes are on the crystal's structure and ground state.", "The gap in r²SCAN+rVV10 is typically 20 to 30% too narrow, by our tests."], "caution": "Some of these results are doubtful; see the notes after them.", "values": {"lines_allowed_by_symmetry": 147, "strongest_line_cm-1": 1532, "strongest_line_percent_of_area": 10, "strongest_line_efficiency_1e-9_per_cm_per_sr": 310, "total_efficiency_1e-9_per_cm_per_sr": 3200, "lines": [{"frequency_cm-1": 43, "symmetry": "A″", "area_percent_of_strongest": null, "kinetic_energy_and_motion": "Zn 37%, C 35%, O 17%"}, {"frequency_cm-1": 72, "symmetry": "A″", "area_percent_of_strongest": 5, "kinetic_energy_and_motion": "C 61%, N 23%; bends C₁₂H₆O₂N₄ groups"}, {"frequency_cm-1": 74, "symmetry": "A′", "area_percent_of_strongest": 5, "kinetic_energy_and_motion": "C 63%, N 19%; shifts C₁₂H₆O₂N₄ groups"}, {"frequency_cm-1": 84, "symmetry": "A′", "area_percent_of_strongest": 10, "kinetic_energy_and_motion": "C 56%, N 21%, Zn 17%; bends C₁₂H₆O₂N₄ groups"}, {"frequency_cm-1": 95, "symmetry": "A″", "area_percent_of_strongest": 22, "kinetic_energy_and_motion": "C 48%, N 40%"}, {"frequency_cm-1": 101, "symmetry": "A″", "area_percent_of_strongest": 3, "kinetic_energy_and_motion": "C 54%, N 31%; shifts C₁₂H₆O₂N₄ groups"}, {"frequency_cm-1": 105, "symmetry": "A′", "area_percent_of_strongest": 6, "kinetic_energy_and_motion": "N 51%, C 24%, Zn 17%"}, {"frequency_cm-1": 112, "symmetry": "A′", "area_percent_of_strongest": 11, "kinetic_energy_and_motion": "C 58%"}, {"frequency_cm-1": 120, "symmetry": "A″", "area_percent_of_strongest": 30, "kinetic_energy_and_motion": "C 73%; turns C₁₂H₆O₂N₄ groups"}, {"frequency_cm-1": 134, "symmetry": "A″", "area_percent_of_strongest": 6, "kinetic_energy_and_motion": "C 36%, Zn 31%, O 15%"}, {"frequency_cm-1": 136, "symmetry": "A′", "area_percent_of_strongest": 58, "kinetic_energy_and_motion": "C 57%"}, {"frequency_cm-1": 149, "symmetry": "A′", "area_percent_of_strongest": 17, "kinetic_energy_and_motion": "C 49%, O 17%; bends C₁₂H₆O₂N₄ groups"}, {"frequency_cm-1": 149, "symmetry": "A″", "area_percent_of_strongest": 9, "kinetic_energy_and_motion": "C 51%, N 20%; bends C₁₂H₆O₂N₄ groups"}, {"frequency_cm-1": 158, "symmetry": "A′", "area_percent_of_strongest": 5, "kinetic_energy_and_motion": "Zn 49%, O 21%, C 19%"}, {"frequency_cm-1": 167, "symmetry": "A″", "area_percent_of_strongest": 5, "kinetic_energy_and_motion": "C 44%, O 36%; bends C₁₂H₆O₂N₄ groups"}, {"frequency_cm-1": 174, "symmetry": "A′", "area_percent_of_strongest": 14, "kinetic_energy_and_motion": "C 42%, O 38%; bends C₁₂H₆O₂N₄ groups"}, {"frequency_cm-1": 175, "symmetry": "A″", "area_percent_of_strongest": 3, "kinetic_energy_and_motion": "O 38%, C 37%; bends C₁₂H₆O₂N₄ groups"}, {"frequency_cm-1": 188, "symmetry": "A′", "area_percent_of_strongest": 11, "kinetic_energy_and_motion": "O 34%, C 26%, Zn 21%; bends C₁₂H₆O₂N₄ groups"}, {"frequency_cm-1": 200, "symmetry": "A′", "area_percent_of_strongest": 13, "kinetic_energy_and_motion": "N 87%; bends C₁₂H₆O₂N₄ groups"}, {"frequency_cm-1": 200, "symmetry": "A″", "area_percent_of_strongest": 3, "kinetic_energy_and_motion": "N 58%, O 18%, Zn 18%; bends C₁₂H₆O₂N₄ groups"}, {"frequency_cm-1": 218, "symmetry": "A″", "area_percent_of_strongest": "<1", "kinetic_energy_and_motion": "C 52%, Zn 30%; bends C₁₂H₆O₂N₄ groups"}, {"frequency_cm-1": 224, "symmetry": "A′", "area_percent_of_strongest": 15, "kinetic_energy_and_motion": "C 75%, H 16%; bends C₁₂H₆O₂N₄ groups"}, {"frequency_cm-1": 235, "symmetry": "A″", "area_percent_of_strongest": 3, "kinetic_energy_and_motion": "Zn 46%, C 26%, N 20%"}, {"frequency_cm-1": 239, "symmetry": "A′", "area_percent_of_strongest": 2, "kinetic_energy_and_motion": "C 39%, O 33%; bends C₁₂H₆O₂N₄ groups"}, {"frequency_cm-1": 247, "symmetry": "A″", "area_percent_of_strongest": "<1", "kinetic_energy_and_motion": "C 33%, O 29%, N 22%; bends C₁₂H₆O₂N₄ groups"}, {"frequency_cm-1": 257, "symmetry": "A″", "area_percent_of_strongest": 3, "kinetic_energy_and_motion": "C 40%, N 35%; bends C₁₂H₆O₂N₄ groups"}, {"frequency_cm-1": 259, "symmetry": "A′", "area_percent_of_strongest": 3, "kinetic_energy_and_motion": "C 55%, N 24%; bends C₁₂H₆O₂N₄ groups"}, {"frequency_cm-1": 276, "symmetry": "A″", "area_percent_of_strongest": 2, "kinetic_energy_and_motion": "N 40%, C 25%, Zn 18%"}, {"frequency_cm-1": 285, "symmetry": "A′", "area_percent_of_strongest": 3, "kinetic_energy_and_motion": "N 39%, Zn 23%, C 20%"}, {"frequency_cm-1": 299, "symmetry": "A″", "area_percent_of_strongest": "<1", "kinetic_energy_and_motion": "N 34%, C 29%, O 26%; bends C₁₂H₆O₂N₄ groups"}, {"frequency_cm-1": 309, "symmetry": "A′", "area_percent_of_strongest": 3, "kinetic_energy_and_motion": "N 39%, C 25%, Zn 21%; bends C₁₂H₆O₂N₄ groups"}, {"frequency_cm-1": 333, "symmetry": "A″", "area_percent_of_strongest": "<1", "kinetic_energy_and_motion": "O 39%, C 35%; bends C₁₂H₆O₂N₄ groups"}, {"frequency_cm-1": 334, "symmetry": "A′", "area_percent_of_strongest": 3, "kinetic_energy_and_motion": "O 46%, C 27%, Zn 17%; bends C₁₂H₆O₂N₄ groups"}, {"frequency_cm-1": 369, "symmetry": "A″", "area_percent_of_strongest": "<1", "kinetic_energy_and_motion": "C 63%, N 21%; bends C₁₂H₆O₂N₄ groups"}, {"frequency_cm-1": 370, "symmetry": "A′", "area_percent_of_strongest": 1, "kinetic_energy_and_motion": "C 65%, N 20%; bends C₁₂H₆O₂N₄ groups"}, {"frequency_cm-1": 398, "symmetry": "A″", "area_percent_of_strongest": "<1", "kinetic_energy_and_motion": "C 50%, O 25%; bends C₁₂H₆O₂N₄ groups"}, {"frequency_cm-1": 401, "symmetry": "A′", "area_percent_of_strongest": "<1", "kinetic_energy_and_motion": "C 53%, O 20%; bends C₁₂H₆O₂N₄ groups"}, {"frequency_cm-1": 425, "symmetry": "A′", "area_percent_of_strongest": "<1", "kinetic_energy_and_motion": "C 67%, H 17%; bends C₁₂H₆O₂N₄ groups"}, {"frequency_cm-1": 426, "symmetry": "A″", "area_percent_of_strongest": 3, "kinetic_energy_and_motion": "C 70%, H 19%; bends C₁₂H₆O₂N₄ groups"}, {"frequency_cm-1": 442, "symmetry": "A″", "area_percent_of_strongest": "<1", "kinetic_energy_and_motion": "C 49%, O 32%; bends C₁₂H₆O₂N₄ groups"}, {"frequency_cm-1": 444, "symmetry": "A′", "area_percent_of_strongest": "<1", "kinetic_energy_and_motion": "C 49%, O 32%; bends C₁₂H₆O₂N₄ groups"}, {"frequency_cm-1": 494, "symmetry": "A′", "area_percent_of_strongest": 2, "kinetic_energy_and_motion": "C 69%, H 30%; bends C₁₂H₆O₂N₄ groups"}, {"frequency_cm-1": 495, "symmetry": "A″", "area_percent_of_strongest": "<1", "kinetic_energy_and_motion": "C 69%, H 31%; bends C₁₂H₆O₂N₄ groups"}, {"frequency_cm-1": 505, "symmetry": "A″", "area_percent_of_strongest": "<1", "kinetic_energy_and_motion": "C 60%, N 29%; bends C₁₂H₆O₂N₄ groups"}, {"frequency_cm-1": 506, "symmetry": "A′", "area_percent_of_strongest": "<1", "kinetic_energy_and_motion": "C 59%, N 29%; bends C₁₂H₆O₂N₄ groups"}, {"frequency_cm-1": 531, "symmetry": "A″", "area_percent_of_strongest": "<1", "kinetic_energy_and_motion": "C 87%; bends C₁₂H₆O₂N₄ groups"}, {"frequency_cm-1": 532, "symmetry": "A′", "area_percent_of_strongest": 16, "kinetic_energy_and_motion": "C 88%; bends C₁₂H₆O₂N₄ groups"}, {"frequency_cm-1": 537, "symmetry": "A′", "area_percent_of_strongest": "<1", "kinetic_energy_and_motion": "C 56%, O 23%; bends C₁₂H₆O₂N₄ groups"}, {"frequency_cm-1": 539, "symmetry": "A″", "area_percent_of_strongest": "<1", "kinetic_energy_and_motion": "C 57%, O 23%; bends C₁₂H₆O₂N₄ groups"}, {"frequency_cm-1": 610, "symmetry": "A″", "area_percent_of_strongest": "<1", "kinetic_energy_and_motion": "C 57%, O 26%; bends C₁₂H₆O₂N₄ groups"}, {"frequency_cm-1": 612, "symmetry": "A′", "area_percent_of_strongest": "<1", "kinetic_energy_and_motion": "C 56%, O 27%; bends C₁₂H₆O₂N₄ groups"}, {"frequency_cm-1": 654, "symmetry": "A″", "area_percent_of_strongest": "<1", "kinetic_energy_and_motion": "C 89%; bends C₁₂H₆O₂N₄ groups"}, {"frequency_cm-1": 657, "symmetry": "A′", "area_percent_of_strongest": "<1", "kinetic_energy_and_motion": "C 90%; bends C₁₂H₆O₂N₄ groups"}, {"frequency_cm-1": 675, "symmetry": "A″", "area_percent_of_strongest": "<1", "kinetic_energy_and_motion": "C 71%; bends C₁₂H₆O₂N₄ groups"}, {"frequency_cm-1": 676, "symmetry": "A′", "area_percent_of_strongest": "<1", "kinetic_energy_and_motion": "C 73%; bends C₁₂H₆O₂N₄ groups"}, {"frequency_cm-1": 682, "symmetry": "A″", "area_percent_of_strongest": "<1", "kinetic_energy_and_motion": "C 78%; bends C₁₂H₆O₂N₄ groups"}, {"frequency_cm-1": 684, "symmetry": "A′", "area_percent_of_strongest": 3, "kinetic_energy_and_motion": "C 76%; bends C₁₂H₆O₂N₄ groups"}, {"frequency_cm-1": 737, "symmetry": "A″", "area_percent_of_strongest": 2, "kinetic_energy_and_motion": "N 100%; bends C₁₂H₆O₂N₄ groups"}, {"frequency_cm-1": 737, "symmetry": "A′", "area_percent_of_strongest": 4, "kinetic_energy_and_motion": "N 100%; bends C₁₂H₆O₂N₄ groups"}, {"frequency_cm-1": 761, "symmetry": "A″", "area_percent_of_strongest": "<1", "kinetic_energy_and_motion": "C 59%, N 20%, H 18%; bends C₁₂H₆O₂N₄ groups"}, {"frequency_cm-1": 762, "symmetry": "A′", "area_percent_of_strongest": "<1", "kinetic_energy_and_motion": "C 59%, N 21%, H 16%; bends C₁₂H₆O₂N₄ groups"}, {"frequency_cm-1": 777, "symmetry": "A″", "area_percent_of_strongest": "<1", "kinetic_energy_and_motion": "C 72%; bends C₁₂H₆O₂N₄ groups"}, {"frequency_cm-1": 777, "symmetry": "A′", "area_percent_of_strongest": 2, "kinetic_energy_and_motion": "C 72%; bends C₁₂H₆O₂N₄ groups"}, {"frequency_cm-1": 790, "symmetry": "A′", "area_percent_of_strongest": 2, "kinetic_energy_and_motion": "C 75%, H 24%; bends C₁₂H₆O₂N₄ groups"}, {"frequency_cm-1": 790, "symmetry": "A″", "area_percent_of_strongest": "<1", "kinetic_energy_and_motion": "C 76%, H 21%; bends C₁₂H₆O₂N₄ groups"}, {"frequency_cm-1": 803, "symmetry": "A′", "area_percent_of_strongest": 22, "kinetic_energy_and_motion": "C 76%; stretches C–C"}, {"frequency_cm-1": 803, "symmetry": "A″", "area_percent_of_strongest": 2, "kinetic_energy_and_motion": "C 76%"}, {"frequency_cm-1": 843, "symmetry": "A′", "area_percent_of_strongest": "<1", "kinetic_energy_and_motion": "C 61%, O 30%; bends C₁₂H₆O₂N₄ groups"}, {"frequency_cm-1": 845, "symmetry": "A″", "area_percent_of_strongest": "<1", "kinetic_energy_and_motion": "C 62%, O 27%; bends C₁₂H₆O₂N₄ groups"}, {"frequency_cm-1": 848, "symmetry": "A′", "area_percent_of_strongest": "<1", "kinetic_energy_and_motion": "H 69%, C 30%; bends C₁₂H₆O₂N₄ groups"}, {"frequency_cm-1": 850, "symmetry": "A″", "area_percent_of_strongest": "<1", "kinetic_energy_and_motion": "H 61%, C 36%; bends C₁₂H₆O₂N₄ groups"}, {"frequency_cm-1": 857, "symmetry": "A′", "area_percent_of_strongest": "<1", "kinetic_energy_and_motion": "H 57%, C 40%; bends C₁₂H₆O₂N₄ groups"}, {"frequency_cm-1": 857, "symmetry": "A″", "area_percent_of_strongest": "<1", "kinetic_energy_and_motion": "H 63%, C 34%; bends C₁₂H₆O₂N₄ groups"}, {"frequency_cm-1": 925, "symmetry": "A′", "area_percent_of_strongest": 2, "kinetic_energy_and_motion": "H 55%, C 43%; bends C₁₂H₆O₂N₄ groups"}, {"frequency_cm-1": 927, "symmetry": "A″", "area_percent_of_strongest": "<1", "kinetic_energy_and_motion": "H 56%, C 42%; bends C₁₂H₆O₂N₄ groups"}, {"frequency_cm-1": 928, "symmetry": "A′", "area_percent_of_strongest": "<1", "kinetic_energy_and_motion": "C 71%; bends C₁₂H₆O₂N₄ groups"}, {"frequency_cm-1": 929, "symmetry": "A″", "area_percent_of_strongest": "<1", "kinetic_energy_and_motion": "C 71%, H 15%; bends C₁₂H₆O₂N₄ groups"}, {"frequency_cm-1": 941, "symmetry": "A′", "area_percent_of_strongest": "<1", "kinetic_energy_and_motion": "H 67%, C 32%; bends C₁₂H₆O₂N₄ groups"}, {"frequency_cm-1": 942, "symmetry": "A″", "area_percent_of_strongest": "<1", "kinetic_energy_and_motion": "H 67%, C 32%; bends C₁₂H₆O₂N₄ groups"}, {"frequency_cm-1": 975, "symmetry": "A′", "area_percent_of_strongest": 7, "kinetic_energy_and_motion": "C 74%, H 18%"}, {"frequency_cm-1": 978, "symmetry": "A″", "area_percent_of_strongest": "<1", "kinetic_energy_and_motion": "C 75%, H 18%"}, {"frequency_cm-1": 993, "symmetry": "A′", "area_percent_of_strongest": "<1", "kinetic_energy_and_motion": "H 75%, C 24%; bends C₁₂H₆O₂N₄ groups"}, {"frequency_cm-1": 994, "symmetry": "A″", "area_percent_of_strongest": "<1", "kinetic_energy_and_motion": "H 75%, C 25%; bends C₁₂H₆O₂N₄ groups"}, {"frequency_cm-1": 1007, "symmetry": "A″", "area_percent_of_strongest": "<1", "kinetic_energy_and_motion": "H 76%, C 24%; bends C₁₂H₆O₂N₄ groups"}, {"frequency_cm-1": 1007, "symmetry": "A′", "area_percent_of_strongest": "<1", "kinetic_energy_and_motion": "H 75%, C 24%; bends C₁₂H₆O₂N₄ groups"}, {"frequency_cm-1": 1038, "symmetry": "A″", "area_percent_of_strongest": 2, "kinetic_energy_and_motion": "N 86%; stretches N–N"}, {"frequency_cm-1": 1042, "symmetry": "A′", "area_percent_of_strongest": 2, "kinetic_energy_and_motion": "N 90%; stretches N–N"}, {"frequency_cm-1": 1060, "symmetry": "A″", "area_percent_of_strongest": 3, "kinetic_energy_and_motion": "C 44%, N 37%, H 18%"}, {"frequency_cm-1": 1060, "symmetry": "A′", "area_percent_of_strongest": 19, "kinetic_energy_and_motion": "C 48%, N 31%, H 20%"}, {"frequency_cm-1": 1106, "symmetry": "A″", "area_percent_of_strongest": 3, "kinetic_energy_and_motion": "N 88%; stretches N–N antisymmetrically"}, {"frequency_cm-1": 1106, "symmetry": "A′", "area_percent_of_strongest": "<1", "kinetic_energy_and_motion": "N 89%; stretches N–N antisymmetrically"}, {"frequency_cm-1": 1132, "symmetry": "A″", "area_percent_of_strongest": "<1", "kinetic_energy_and_motion": "H 35%, C 31%, N 26%"}, {"frequency_cm-1": 1133, "symmetry": "A′", "area_percent_of_strongest": 7, "kinetic_energy_and_motion": "H 32%, N 31%, C 30%"}, {"frequency_cm-1": 1134, "symmetry": "A′", "area_percent_of_strongest": 2, "kinetic_energy_and_motion": "N 67%"}, {"frequency_cm-1": 1136, "symmetry": "A″", "area_percent_of_strongest": "<1", "kinetic_energy_and_motion": "N 73%"}, {"frequency_cm-1": 1160, "symmetry": "A′", "area_percent_of_strongest": "<1", "kinetic_energy_and_motion": "H 63%, C 29%; bends C₁₂H₆O₂N₄ groups"}, {"frequency_cm-1": 1161, "symmetry": "A″", "area_percent_of_strongest": "<1", "kinetic_energy_and_motion": "H 63%, C 29%; bends C₁₂H₆O₂N₄ groups"}, {"frequency_cm-1": 1173, "symmetry": "A′", "area_percent_of_strongest": 8, "kinetic_energy_and_motion": "H 81%, C 17%; bends C₁₂H₆O₂N₄ groups"}, {"frequency_cm-1": 1175, "symmetry": "A″", "area_percent_of_strongest": "<1", "kinetic_energy_and_motion": "H 81%, C 16%; bends C₁₂H₆O₂N₄ groups"}, {"frequency_cm-1": 1204, "symmetry": "A′", "area_percent_of_strongest": "<1", "kinetic_energy_and_motion": "N 48%, H 32%, C 19%"}, {"frequency_cm-1": 1204, "symmetry": "A″", "area_percent_of_strongest": "<1", "kinetic_energy_and_motion": "N 50%, H 31%, C 19%"}, {"frequency_cm-1": 1242, "symmetry": "A″", "area_percent_of_strongest": "<1", "kinetic_energy_and_motion": "C 68%, H 18%; stretches C–C"}, {"frequency_cm-1": 1243, "symmetry": "A′", "area_percent_of_strongest": 1, "kinetic_energy_and_motion": "C 67%, H 17%; stretches C–C"}, {"frequency_cm-1": 1265, "symmetry": "A″", "area_percent_of_strongest": "<1", "kinetic_energy_and_motion": "H 56%, C 33%; bends C₁₂H₆O₂N₄ groups"}, {"frequency_cm-1": 1266, "symmetry": "A′", "area_percent_of_strongest": 11, "kinetic_energy_and_motion": "H 59%, C 33%; bends C₁₂H₆O₂N₄ groups"}, {"frequency_cm-1": 1295, "symmetry": "A″", "area_percent_of_strongest": "<1", "kinetic_energy_and_motion": "H 55%, C 45%; bends C₁₂H₆O₂N₄ groups"}, {"frequency_cm-1": 1296, "symmetry": "A′", "area_percent_of_strongest": "<1", "kinetic_energy_and_motion": "H 54%, C 45%; bends C₁₂H₆O₂N₄ groups"}, {"frequency_cm-1": 1316, "symmetry": "A′", "area_percent_of_strongest": 18, "kinetic_energy_and_motion": "N 96%; stretches N–N"}, {"frequency_cm-1": 1317, "symmetry": "A″", "area_percent_of_strongest": 3, "kinetic_energy_and_motion": "N 96%; stretches N–N"}, {"frequency_cm-1": 1347, "symmetry": "A′", "area_percent_of_strongest": "<1", "kinetic_energy_and_motion": "C 57%, H 33%"}, {"frequency_cm-1": 1347, "symmetry": "A″", "area_percent_of_strongest": "<1", "kinetic_energy_and_motion": "C 57%, H 34%"}, {"frequency_cm-1": 1388, "symmetry": "A′", "area_percent_of_strongest": "<1", "kinetic_energy_and_motion": "C 66%, H 21%"}, {"frequency_cm-1": 1389, "symmetry": "A″", "area_percent_of_strongest": "<1", "kinetic_energy_and_motion": "C 66%, H 20%"}, {"frequency_cm-1": 1408, "symmetry": "A′", "area_percent_of_strongest": "<1", "kinetic_energy_and_motion": "C 79%; stretches C–C antisymmetrically"}, {"frequency_cm-1": 1411, "symmetry": "A″", "area_percent_of_strongest": "<1", "kinetic_energy_and_motion": "C 80%; stretches C–C antisymmetrically"}, {"frequency_cm-1": 1420, "symmetry": "A″", "area_percent_of_strongest": 11, "kinetic_energy_and_motion": "C 93%; stretches C–C antisymmetrically"}, {"frequency_cm-1": 1420, "symmetry": "A′", "area_percent_of_strongest": 49, "kinetic_energy_and_motion": "C 94%; stretches C–C antisymmetrically"}, {"frequency_cm-1": 1437, "symmetry": "A′", "area_percent_of_strongest": 57, "kinetic_energy_and_motion": "C 69%, O 22%; stretches C–O symmetrically"}, {"frequency_cm-1": 1437, "symmetry": "A″", "area_percent_of_strongest": 25, "kinetic_energy_and_motion": "C 72%, O 18%"}, {"frequency_cm-1": 1445, "symmetry": "A′", "area_percent_of_strongest": 8, "kinetic_energy_and_motion": "C 72%"}, {"frequency_cm-1": 1451, "symmetry": "A″", "area_percent_of_strongest": 1, "kinetic_energy_and_motion": "C 69%"}, {"frequency_cm-1": 1474, "symmetry": "A″", "area_percent_of_strongest": 3, "kinetic_energy_and_motion": "C 66%, H 25%"}, {"frequency_cm-1": 1476, "symmetry": "A′", "area_percent_of_strongest": 3, "kinetic_energy_and_motion": "C 65%, H 25%"}, {"frequency_cm-1": 1521, "symmetry": "A″", "area_percent_of_strongest": 5, "kinetic_energy_and_motion": "C 76%"}, {"frequency_cm-1": 1521, "symmetry": "A′", "area_percent_of_strongest": 22, "kinetic_energy_and_motion": "C 77%"}, {"frequency_cm-1": 1531, "symmetry": "A″", "area_percent_of_strongest": 31, "kinetic_energy_and_motion": "C 78%"}, {"frequency_cm-1": 1532, "symmetry": "A′", "area_percent_of_strongest": 100, "kinetic_energy_and_motion": "C 77%"}, {"frequency_cm-1": 1545, "symmetry": "A″", "area_percent_of_strongest": 17, "kinetic_energy_and_motion": "C 83%"}, {"frequency_cm-1": 1546, "symmetry": "A′", "area_percent_of_strongest": 53, "kinetic_energy_and_motion": "C 83%"}, {"frequency_cm-1": 1595, "symmetry": "A″", "area_percent_of_strongest": 5, "kinetic_energy_and_motion": "C 93%; stretches C–C"}, {"frequency_cm-1": 1596, "symmetry": "A′", "area_percent_of_strongest": 9, "kinetic_energy_and_motion": "C 93%; stretches C–C"}, {"frequency_cm-1": 1630, "symmetry": "A′", "area_percent_of_strongest": 7, "kinetic_energy_and_motion": "C 90%; stretches C–C antisymmetrically"}, {"frequency_cm-1": 1630, "symmetry": "A″", "area_percent_of_strongest": 4, "kinetic_energy_and_motion": "C 90%; stretches C–C antisymmetrically"}, {"frequency_cm-1": 1653, "symmetry": "A′", "area_percent_of_strongest": 87, "kinetic_energy_and_motion": "C 92%; stretches C–C antisymmetrically"}, {"frequency_cm-1": 1653, "symmetry": "A″", "area_percent_of_strongest": 46, "kinetic_energy_and_motion": "C 92%; stretches C–C antisymmetrically"}, {"frequency_cm-1": 3158, "symmetry": "A″", "area_percent_of_strongest": "<1", "kinetic_energy_and_motion": "H 92%; stretches C–H"}, {"frequency_cm-1": 3158, "symmetry": "A′", "area_percent_of_strongest": 3, "kinetic_energy_and_motion": "H 92%; stretches C–H"}, {"frequency_cm-1": 3158, "symmetry": "A″", "area_percent_of_strongest": 1, "kinetic_energy_and_motion": "H 92%; stretches C–H"}, {"frequency_cm-1": 3158, "symmetry": "A′", "area_percent_of_strongest": 6, "kinetic_energy_and_motion": "H 92%; stretches C–H"}, {"frequency_cm-1": 3171, "symmetry": "A′", "area_percent_of_strongest": 6, "kinetic_energy_and_motion": "H 92%; stretches C–H"}, {"frequency_cm-1": 3171, "symmetry": "A″", "area_percent_of_strongest": 1, "kinetic_energy_and_motion": "H 92%; stretches C–H"}, {"frequency_cm-1": 3175, "symmetry": "A″", "area_percent_of_strongest": "<1", "kinetic_energy_and_motion": "H 92%; stretches C–H"}, {"frequency_cm-1": 3175, "symmetry": "A′", "area_percent_of_strongest": 3, "kinetic_energy_and_motion": "H 92%; stretches C–H"}, {"frequency_cm-1": 3181, "symmetry": "A′", "area_percent_of_strongest": 9, "kinetic_energy_and_motion": "H 92%; stretches C–H"}, {"frequency_cm-1": 3181, "symmetry": "A″", "area_percent_of_strongest": 1, "kinetic_energy_and_motion": "H 92%; stretches C–H"}, {"frequency_cm-1": 3192, "symmetry": "A′", "area_percent_of_strongest": 9, "kinetic_energy_and_motion": "H 92%; stretches C–H"}, {"frequency_cm-1": 3192, "symmetry": "A″", "area_percent_of_strongest": 2, "kinetic_energy_and_motion": "H 92%; stretches C–H"}], "optical_modes_by_where_symmetry_allows_them": {"Raman and infrared": "73A′ + 74A″"}, "mean_electronic_permittivity": 3.32}, "structure": {"cell": {"a": 4.766, "b": 10.628, "c": 10.413, "beta": 100.11}, "sites": [["Zn", "2a", -0.0048, 0.1453, -0.0009], ["C", "2a", 0.0223, 0.041, 0.7297], ["C", "2a", 0.0879, 0.7317, 0.2223], ["C", "2a", 0.1439, 0.5015, 0.2208], ["C", "2a", 0.1538, 0.1503, 0.6805], ["C", "2a", 0.2046, 0.3774, 0.6764], ["C", "2a", 0.2509, 0.3965, 0.1707], ["C", "2a", 0.3404, 0.1382, 0.5892], ["C", "2a", 0.3864, 0.6348, 0.0817], ["C", "2a", 0.4247, 0.4079, 0.0743], ["C", "2a", 0.4509, 0.2434, 0.5403], ["C", "2a", 0.4966, 0.475, 0.5332], ["C", "2a", 0.5352, 0.2932, 0.0195], ["O", "2a", 0.398, 0.1908, 0.0115], ["O", "2a", 0.7757, 0.301, 0.9837], ["N", "2a", 0.8126, 0.0776, 0.3524], ["N", "2a", 0.83, 0.1407, 0.2488], ["N", "2a", 0.9311, 0.0364, 0.8442], ["N", "2a", 0.9605, 0.0691, 0.1692], ["H", "2a", 0.0107, 0.4934, 0.2949], ["H", "2a", 0.2059, 0.3041, 0.2061], ["H", "2a", 0.3986, 0.0457, 0.5583], ["H", "2a", 0.5924, 0.233, 0.4701], ["H", "2a", 0.6355, 0.4672, 0.4616], ["H", "2a", 0.9368, 0.2796, 0.788]], "relaxed_in": "r²SCAN+rVV10", "starting_structure": "a measured one from the Crystallography Open Database"}, "ground_state": {"method": "r²SCAN+rVV10", "program": "dft", "energy_above_hull_meV_per_atom": 232, "magnetic_order": "none"}, "notes_on_the_results": {"notes": ["Its lines under 50 cm⁻¹ aren't counted among the strongest, in the shares or in the efficiencies. They lie close to the laser's own line, and their areas go nearly as the inverse square of an unsure frequency. As calculated, and in percent of the strongest line above 50 cm⁻¹, the area is 3 at 43 cm⁻¹.", "The line at 1653 cm⁻¹ is 87% as strong as the strongest, so a small error could make them change places.", "A spectrum might not resolve the strongest and the line at 1530.8 cm⁻¹. As one line, they would have an efficiency of 411 × 10⁻⁹ per cm and steradian, but only vibrations that symmetry makes equal count as one line here.", "In the vibration at 1532 cm⁻¹, with the largest move of an atom taken as 0.1 Å, the first-order changes of length include −0.11 to +0.13 Å for C–O (1.27 Å long), +0.05 to +0.07 Å for C–N (1.34 Å long), −0.12 to +0.06 Å for C–C (1.37 to 1.48 Å long, and changing most at 1.45) and −0.01 to +0.03 Å for Zn–O (1.95 to 1.96 Å long).", "For the three strongest lines above 50 cm⁻¹, the sites with at least 15% of the kinetic energy are: C12 (32%) and C1 (16%) in the A′ line at 1532 cm⁻¹; none in the A′ line at 1653 cm⁻¹; none in the A′ line at 136 cm⁻¹. An element's sites are numbered in the structure's order.", "With a least direct gap of only 2.50 eV in r²SCAN+rVV10, the Raman strengths are rough, and in our test a gap of 1.2 eV gave ZnO the wrong strongest line. They grow fast as a gap narrows, so any error in the gap shows in them, and a laser of 2.33 eV that is near the real gap, or above it, gives other strengths, by resonance."]}, "run_times": {"this_property": ["r²SCAN+rVV10 finite-difference Γ-point phonons with their ground state (50 atoms, 45 k-points): 38 min on 16 vCPUs (Intel Xeon).", "r²SCAN DFPT permittivity and Born charges with their ground state (50 atoms, 45 k-points, further k-points of its own for the field's response): 61 s on 16 vCPUs (Intel Xeon).", "r²SCAN DFPT Raman tensors and χ⁽²⁾ with their ground state (50 atoms, 45 k-points, further k-points of its own for the field's response): 7.6 min on 16 vCPUs (Intel Xeon).", "Together these used 12 vCPU-hours."]}}